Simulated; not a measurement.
{"material": "amorphous SiO₂/largely crystalline HfO₂ with an oxide layer of Sm", "family": "dipole layers between amorphous silica and largely crystalline hafnia", "design": {"dopant": "Sm", "codopant": null, "share": 50}, "added_cations_1e14_per_cm2": {"Sm": 7.26}, "method": "Learned potentials made this structure. NEP89 quenched the two films, and PET-MAD relaxed them, and then, with every mass set to 25 u, melted the middle of the stack at 5000 K, held it at 3200 K for 4.5 ps, cooled it to 1400 K in 9 ps and then to 100 K, and relaxed it. r²SCAN in our DFT code at 500 eV (PAW, Γ point, dipole correction) then relaxed it for up to 12 steps, towards 0.12 eV/Å. Atoms tagged 0 stayed where the potentials put them, and those tagged 2 moved as one body. The undoped stacks' and crystalline oxides' values were calculated beforehand in our DFT code, with the same PAW files. A threshold shift is the vacuum step of a blank, which is the same stack with a layer of HfO₂, less this stack's. The learned potential is poor for open 4f shells, so it melted Y in place of Sm, and only the DFT relaxation tells the two apart. There Sm is trivalent, with its 4f electrons held in the core, so their levels are left out of the gap.", "check_against_measurements": "This method missed its check: for six elements, differences between mean shifts were 0.32 V off, where 0.25 was allowed and predicting no change gives 0.44. That supports a large change's direction, and not its size. The other quantities are unchecked. No measured shift was compared for Sm.", "limits": "There is no silicon channel, gate metal or fixed charge, and the layer was put at the interface by hand. The potentials have no explicit long-range electrostatics. PET-MAD's energies favour large dipoles more than r²SCAN's do, so it probably exaggerates differences between layers. The slab's free faces can set its gap. The melt's height is fixed by an assumed volume for each oxide, which the added thickness mostly repeats.", "note": "This is one small glass. Its step scatters from glass to glass by 0.6 to 1.2 V, depending on the layer, so only the mean of many is a prediction. A state's shares are as our DFT code divides it among the atoms, and another division would give other shares.", "caution": "Some of these results are doubtful; see the notes after them.", "zero_of_the_shifts": "The blank only adds HfO₂ to HfO₂, which should shift nothing, yet its vacuum step lies 0.26 ± 0.05 V from that of the stack with no layer, for an unknown cause. So the zero of these shifts is unsure by about that much, and those from the blank were mostly more negative than the measured ones.", "threshold_shift_of_all_cells_V": {"mean": -0.612, "standard_error": 0.08, "cells": 127, "mean_from_the_stack_with_no_layer": -0.344}, "r2SCAN": {"vacuum_step_hafnia_less_silica_eV": 0.498, "slab_gap_eV": 4.175, "highest_filled_state_shares": {"Si": 0.0, "O": 0.96, "Hf": 0.03, "Sm": 0.01}, "lowest_empty_state_shares": {"Si": 0.06, "O": 0.52, "Hf": 0.32, "Sm": 0.1}, "threshold_shift_V": -0.895, "largest_force_left_eV_per_angstrom": 0.081, "dopants": {"Sm": {"effective_coordination_number": 5.02, "oxygen_bond_angstrom": 2.312, "share_of_its_oxygens_on_Si": 0.43, "share_of_its_oxygens_on_Hf": 0.67}}, "Si_O_Si_bridges": 41, "oxygens_on_one_Si": 14, "O_O_bonds": 0}, "structure_from_the_learned_potentials": {"cell_angstrom": [10.5, 10.5, 30.0], "elements": "Si O O Si Si Si Si O O Si Si O Si O O O O O O Si O O Si O O O O Si O Si O Si O O O O O O Si O O O Si O Si O Si Si O Si O Si Si O O Si O O O O O O O Si O Si O O O O O O O O O O Hf O O O O O O Hf Hf O Hf Hf Hf Hf O Hf O O Hf Hf Hf O O O O O O Hf Hf O O O O O O O Hf O O Hf O O O O O Hf O Hf O O O O O O O Hf O Hf O Hf Hf O O O Hf O Hf Hf O Sm O Sm O O Sm Sm O Sm Sm Sm O O O O O O O Sm", "tags": "11100111110010101000110110011010100010101011100001110010100110110111010111121121121111111211121121112122112111212211122121112212122112112111221111111111111111111111", "positions_angstrom": [[0.503, 0.694, 13.008], [4.555, 4.492, 10.497], [1.531, 6.65, 12.552], [3.596, 3.694, 6.447], [5.059, 10.08, 8.267], [0.731, 5.233, 12.814], [3.289, 3.855, 13.88], [9.976, 10.238, 12.148], [10.153, 2.015, 13.399], [2.009, 7.384, 11.202], [6.963, 6.134, 8.034], [6.933, 4.547, 8.325], [10.025, 9.366, 10.778], [4.485, 0.013, 5.056], [8.656, 9.351, 14.865], [4.47, 0.942, 7.57], [1.722, 1.019, 11.996], [0.477, 1.61, 7.714], [4.698, 9.013, 7.119], [1.615, 8.083, 6.906], [3.674, 2.57, 12.921], [10.218, 5.813, 9.172], [4.222, 6.594, 6.4], [7.202, 0.541, 13.398], [7.628, 3.516, 10.73], [10.227, 4.294, 7.056], [6.672, 10.283, 8.433], [4.466, 9.332, 11.087], [3.437, 8.13, 11.482], [5.058, 1.201, 6.053], [7.869, 6.36, 15.393], [3.952, 9.093, 5.655], [9.965, 10.39, 9.539], [4.401, 7.62, 5.119], [2.312, 8.982, 5.696], [0.42, 6.954, 6.833], [9.833, 5.468, 13.535], [8.428, 6.353, 7.332], [4.331, 3.253, 9.518], [5.656, 6.439, 7.142], [0.871, 8.472, 10.762], [4.059, 3.789, 7.994], [3.244, 1.511, 11.772], [0.522, 4.531, 11.344], [7.129, 3.207, 9.23], [4.502, 2.638, 5.603], [7.608, 0.792, 7.534], [0.862, 3.185, 7.531], [8.03, 2.126, 8.406], [7.168, 7.777, 10.801], [0.946, 0.061, 14.417], [0.97, 5.051, 9.884], [9.959, 5.845, 7.572], [2.048, 3.235, 6.43], [8.675, 8.437, 10.923], [10.395, 0.1, 7.967], [6.897, 7.074, 9.377], [1.39, 3.783, 8.957], [3.802, 5.15, 5.798], [3.364, 2.142, 10.288], [4.168, 0.14, 12.015], [8.996, 0.065, 7.105], [5.706, 2.356, 15.66], [7.626, 0.093, 14.878], [0.916, 9.347, 7.706], [4.176, 2.208, 16.142], [5.726, 2.415, 9.4], [4.203, 9.736, 9.562], [6.688, 1.162, 6.218], [2.102, 6.221, 10.068], [2.917, 7.122, 7.314], [7.127, 6.727, 12.028], [9.419, 2.602, 20.08], [6.577, 3.242, 20.239], [1.282, 5.297, 16.523], [6.94, 0.223, 24.944], [6.672, 1.272, 17.314], [5.728, 0.157, 18.917], [8.87, 5.999, 23.304], [3.237, 4.41, 18.094], [3.486, 0.798, 15.955], [10.134, 3.959, 22.562], [6.348, 10.22, 15.906], [10.229, 1.004, 18.867], [9.977, 5.858, 15.94], [7.986, 8.263, 18.729], [2.69, 8.21, 19.584], [5.414, 6.747, 20.438], [0.372, 2.36, 21.563], [5.468, 5.799, 23.813], [9.254, 7.513, 21.166], [5.793, 2.341, 21.985], [3.584, 10.058, 20.873], [3.781, 9.39, 23.772], [7.426, 9.815, 19.881], [0.005, 5.869, 22.02], [7.807, 7.577, 22.597], [9.957, 5.368, 20.057], [4.448, 7.335, 18.707], [0.795, 8.49, 20.201], [6.853, 4.8, 24.787], [10.479, 7.509, 14.723], [0.573, 7.5, 23.068], [5.7, 9.842, 23.753], [1.333, 4.523, 18.491], [6.583, 8.349, 21.035], [7.614, 2.666, 22.854], [6.43, 6.028, 22.081], [0.389, 2.762, 17.865], [4.563, 2.216, 17.818], [2.192, 2.462, 22.688], [3.66, 7.517, 21.327], [2.945, 0.534, 22.516], [6.266, 7.87, 23.924], [7.233, 3.244, 17.767], [9.851, 7.257, 19.085], [1.571, 3.711, 20.37], [6.586, 0.255, 22.136], [4.826, 4.086, 22.79], [4.099, 2.212, 20.74], [3.714, 6.531, 24.315], [3.094, 4.05, 21.669], [6.707, 5.644, 19.232], [0.568, 9.035, 15.856], [8.749, 9.256, 23.215], [10.093, 0.791, 22.659], [1.26, 1.007, 20.246], [9.105, 2.386, 24.893], [1.733, 4.261, 13.646], [2.041, 5.625, 22.281], [4.661, 1.277, 23.34], [3.782, 0.706, 19.282], [2.856, 9.757, 18.364], [8.383, 0.915, 23.774], [5.075, 7.648, 15.97], [10.379, 9.286, 21.948], [8.507, 4.042, 23.988], [0.146, 0.191, 17.082], [8.196, 0.683, 18.41], [4.34, 4.999, 20.329], [2.664, 7.658, 23.071], [1.659, 9.589, 22.82], [8.271, 4.126, 19.307], [5.203, 4.115, 18.691], [9.016, 5.6, 17.846], [4.197, 9.408, 15.29], [2.428, 8.322, 15.9], [7.165, 4.093, 15.553], [4.36, 5.014, 13.685], [3.255, 3.357, 15.456], [3.427, 6.326, 16.738], [5.893, 4.877, 12.094], [5.505, 5.143, 16.942], [8.626, 7.478, 13.663], [10.41, 2.081, 15.743], [8.169, 2.243, 12.479], [7.084, 3.716, 13.441], [9.344, 3.947, 15.69], [1.668, 6.577, 18.826], [8.228, 1.394, 15.736], [6.013, 8.87, 11.181], [10.276, 7.77, 17.217], [9.299, 10.206, 20.387], [6.742, 7.049, 17.201]]}, "structure_after_r2SCAN": {"cell_angstrom": [10.5, 10.5, 30.0], "elements": "Si O O Si Si Si Si O O Si Si O Si O O O O O O Si O O Si O O O O Si O Si O Si O O O O O O Si O O O Si O Si O Si Si O Si O Si Si O O Si O O O O O O O Si O Si O O O O O O O O O O Hf O O O O O O Hf Hf O Hf Hf Hf Hf O Hf O O Hf Hf Hf O O O O O O Hf Hf O O O O O O O Hf O O Hf O O O O O Hf O Hf O O O O O O O Hf O Hf O Hf Hf O O O Hf O Hf Hf O Sm O Sm O O Sm Sm O Sm Sm Sm O O O O O O O Sm", "tags": "11100111110010101000110110011010100010101011100001110010100110110111010111121121121111111211121121112122112111212211122121112212122112112111221111111111111111111111", "positions_angstrom": [[0.582, 0.688, 12.984], [4.574, 4.517, 10.478], [1.709, 6.618, 12.542], [3.596, 3.694, 6.447], [5.059, 10.08, 8.267], [0.815, 5.259, 12.82], [3.318, 3.851, 13.937], [10.056, 10.121, 12.21], [10.202, 1.998, 13.313], [2.094, 7.369, 11.179], [6.963, 6.134, 8.034], [6.933, 4.547, 8.325], [10.104, 9.36, 10.763], [4.485, 0.013, 5.056], [9.119, 9.517, 15.155], [4.47, 0.942, 7.57], [1.735, 0.967, 11.876], [0.477, 1.61, 7.714], [4.698, 9.013, 7.119], [1.615, 8.083, 6.906], [3.62, 2.547, 12.955], [10.24, 5.81, 9.172], [4.222, 6.594, 6.4], [7.314, 0.234, 13.661], [7.651, 3.501, 10.727], [10.227, 4.294, 7.056], [6.672, 10.283, 8.433], [4.507, 9.362, 11.069], [3.505, 8.146, 11.456], [5.058, 1.201, 6.053], [8.132, 6.559, 15.449], [3.952, 9.093, 5.655], [10.044, 10.432, 9.562], [4.401, 7.62, 5.119], [2.312, 8.982, 5.696], [0.42, 6.954, 6.833], [9.9, 5.632, 13.417], [8.428, 6.353, 7.332], [4.348, 3.272, 9.52], [5.656, 6.439, 7.142], [0.928, 8.439, 10.745], [4.059, 3.789, 7.994], [3.244, 1.523, 11.756], [0.659, 4.528, 11.353], [7.139, 3.21, 9.237], [4.502, 2.638, 5.603], [7.608, 0.792, 7.534], [0.862, 3.185, 7.531], [8.03, 2.126, 8.406], [7.222, 7.824, 10.784], [1.176, 0.165, 14.37], [1.013, 5.063, 9.88], [9.959, 5.845, 7.572], [2.048, 3.235, 6.43], [8.718, 8.497, 10.786], [10.395, 0.1, 7.967], [6.896, 7.06, 9.391], [1.39, 3.783, 8.957], [3.802, 5.15, 5.798], [3.385, 2.164, 10.284], [4.223, 0.177, 12.0], [8.996, 0.065, 7.105], [5.908, 2.4, 15.756], [7.941, 0.123, 15.152], [0.916, 9.347, 7.706], [4.387, 2.283, 16.259], [5.734, 2.42, 9.396], [4.191, 9.756, 9.552], [6.688, 1.162, 6.218], [2.15, 6.236, 10.014], [2.917, 7.122, 7.314], [7.219, 6.849, 12.055], [9.75, 2.77, 20.209], [6.922, 3.393, 20.33], [1.483, 5.38, 16.639], [7.314, 0.372, 25.042], [6.93, 1.415, 17.484], [6.034, 0.382, 19.103], [9.244, 6.149, 23.402], [3.519, 4.508, 18.193], [3.717, 0.863, 16.111], [10.508, 4.108, 22.661], [6.742, 10.227, 16.243], [10.539, 1.184, 18.933], [10.208, 6.063, 16.094], [8.323, 8.49, 18.904], [3.07, 8.354, 19.684], [5.789, 6.898, 20.546], [0.73, 2.52, 21.655], [5.842, 5.949, 23.912], [9.618, 7.649, 21.277], [6.151, 2.518, 22.096], [3.917, 10.197, 20.962], [4.154, 9.54, 23.87], [7.742, 10.06, 20.078], [0.381, 6.023, 22.11], [8.181, 7.727, 22.696], [10.365, 5.54, 20.093], [4.871, 7.55, 18.797], [1.163, 8.582, 20.312], [7.226, 4.95, 24.886], [10.772, 7.587, 14.808], [0.946, 7.65, 23.166], [6.074, 9.991, 23.852], [1.628, 4.706, 18.636], [6.95, 8.507, 21.152], [7.988, 2.815, 22.952], [6.796, 6.174, 22.173], [0.604, 2.982, 17.98], [4.814, 2.355, 17.921], [2.566, 2.612, 22.787], [4.045, 7.662, 21.435], [3.318, 0.684, 22.614], [6.64, 8.02, 24.022], [7.507, 3.402, 17.846], [10.115, 7.471, 19.193], [1.924, 3.875, 20.488], [6.96, 0.404, 22.235], [5.2, 4.236, 22.889], [4.442, 2.357, 20.874], [4.088, 6.68, 24.414], [3.46, 4.2, 21.78], [7.029, 5.783, 19.33], [0.796, 9.216, 15.912], [9.123, 9.406, 23.313], [10.467, 0.94, 22.757], [1.643, 1.209, 20.259], [9.479, 2.536, 24.991], [1.735, 4.256, 13.754], [2.415, 5.775, 22.379], [5.034, 1.426, 23.438], [4.009, 0.882, 19.398], [3.175, 9.888, 18.467], [8.756, 1.065, 23.872], [5.322, 7.779, 15.871], [10.755, 9.436, 22.057], [8.88, 4.192, 24.087], [0.475, 0.414, 17.13], [8.504, 0.884, 18.54], [4.674, 5.162, 20.418], [3.038, 7.808, 23.17], [2.033, 9.739, 22.918], [8.576, 4.264, 19.374], [5.49, 4.277, 18.771], [9.25, 5.851, 17.951], [4.492, 9.576, 15.112], [2.678, 8.541, 15.856], [7.375, 4.248, 15.592], [4.374, 5.006, 13.686], [3.378, 3.346, 15.509], [3.631, 6.513, 16.798], [5.992, 4.937, 12.094], [5.763, 5.314, 17.038], [8.866, 7.698, 13.686], [10.802, 2.348, 15.749], [8.119, 2.043, 12.508], [7.117, 3.632, 13.454], [9.592, 4.168, 15.74], [2.129, 6.751, 18.823], [8.466, 1.561, 15.772], [6.067, 8.943, 11.122], [10.61, 7.971, 17.333], [9.676, 10.363, 20.476], [6.987, 7.346, 17.304]]}, "notes_on_the_results": {"known_limit": "Where our DFT code holds a lanthanide's 4f shell in the core, it uses pslibrary's PAW files with an added f projector. That projector was set by agreement with VASP, so a repeat in VASP isn't wholly independent. "}, "run_times": ["melt and quench of 2 cells with the learned potential PET-MAD, 64 runs (164 atoms): 2,172 to 5,386 s each on 4 vCPUs (AMD EPYC, Intel Xeon).", "r²SCAN relaxation in our DFT code, 128 runs (164 atoms): 154 to 1,190 s each on 16 vCPUs (AMD EPYC, Intel Xeon).", "HSE06 single point in our DFT code, 4 runs (164 atoms): 457 to 624 s each on 16 vCPUs (AMD EPYC)."]}